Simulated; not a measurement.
{"formula": "Y2Ni3", "space_group": "Cmce", "property": "electric field gradients and quadrupole couplings", "method": {"name": "r²SCAN", "program": "our DFT code", "known_error": "In our tests on 74 crystals, 83 quadrupole couplings of various elements lay typically 10% from the measured ones, and within 25% four times in five, though small ones can be far off."}, "notes": ["The gradients are for atoms at rest. Vzz is the tensor's principal value of largest size. A coupling is the size of eQVzz/h, for the isotope's tabulated quadrupole moment Q (Stone, IAEA, INDC(NDS)-0833, 2021). A site's number counts its element's sites in the structure's order."], "caution": "Some of these results are doubtful; see the notes after them.", "values": {"sites": {"Y": {"Vzz_1e21_V_per_m2": 4.15, "asymmetry": 0.77}, "Ni1": {"Vzz_1e21_V_per_m2": 2.66, "asymmetry": 0.95, "Vzz_axis": "at 83° to its shortest bond (to Ni)", "isotope": "61Ni", "quadrupole_coupling_size_MHz": 10.4, "highest_NQR_line_MHz": 5.95}, "Ni2": {"Vzz_1e21_V_per_m2": 4.93, "asymmetry": 0.78, "Vzz_axis": "along b", "isotope": "61Ni", "quadrupole_coupling_size_MHz": 19.3, "highest_NQR_line_MHz": 10.6}}}, "structure": {"cell": {"a": 5.092, "b": 9.053, "c": 7.507}, "sites": [["Y", "8f", 0, 0.1598, 0.4032], ["Ni", "4a", 0, 0, 0], ["Ni", "8e", 0.25, 0.4074, 0.25]], "relaxed_in": "r²SCAN", "starting_structure": "a calculated one, made by putting other elements into a structure from the Materials Project or the Crystallography Open Database and relaxing it with the learned potential PET-OMat"}, "ground_state": {"method": "r²SCAN", "program": "our DFT code", "energy_above_hull_meV_per_atom": 13, "magnetic_order": "none"}, "notes_on_the_results": {"notes": ["By Löwdin's projections, Ni1's d orbitals hold 8.87 electrons, and dxy + dx²−y² − (dxz + dyz)/2 − dz² is −0.06, with z along the axis of Vzz; Ni2's d orbitals hold 8.88 electrons, and dxy + dx²−y² − (dxz + dyz)/2 − dz² is −0.07, with z along the axis of Vzz. These counts move charge from anions to cations, so they compare only between sites with like neighbours, and to about 0.03 electron. A positive imbalance makes Vzz more positive, but uneven p orbitals, which aren't counted, often outweigh it.", "The gradient at Ni1 and Ni2 is less sure than the known error says. In our repeats of gradients over 0.3 × 10²¹ V/m² that passed our other checks, our DFT code's and VASP's sizes differed by over a quarter at 17 of 48 sites of Ni and 12 of 44 of Ir, against 4% of all others.", "At Y, a coarser mesh of k-points may change the gradient by up to a quarter, or by 0.04 × 10²¹ V/m² where it is small.", "Where the asymmetry is near 1, Vzz's sign and axis say little."]}, "run_times": {"this_property": ["Our DFT code, r²SCAN single point with electric field gradients, 2 runs (10 atoms): 15 s (1,120 k-points) and 37 s (2,560 k-points) on 16 vCPUs (AMD EPYC).", "Our DFT code, r²SCAN single point (10 atoms, 600 k-points): 44 s on 4 vCPUs (AMD EPYC).", "Together these used 17 vCPU-minutes."]}}